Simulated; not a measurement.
{"fragment": "SiH(CH3)3", "formula": "SiC3H10", "covered_by": "Me-amd*, 5 in the cell, or 3.1 a nm²", "abbreviations": {"Me-amd": "N,N'-dimethylacetamidinate, C4H9N2"}, "face": "Ru(0001)", "about": "Part of a network of reactions for the thermal atomic layer deposition of Ru on itself. The slab was cut from the crystal at rev-vdW-DF2's lattice (a = 2.711, c = 4.276 Å), and is 6.4 Å thick, with its lowest 50% of atoms held. In rev-vdW-DF2's tests of this slab with Cl, CO and an adatom, a finer k-mesh than the energies' moved an energy of adsorption by up to 0.01 eV (0.5%), a wider cell (where the site was the same) by 0.01 eV (0.6%), and more held layers by 0.07 eV (3.3%), where the percentages are of those energies' mean size.", "method": "Plane-wave PAW DFT in our DFT code. rev-vdW-DF2 made the structures and vibrations, from starts that learned potentials proposed, and r²SCAN+rVV10, optB88-vdW and RPBE are single points on those structures. optB88-vdW is close kin to rev-vdW-DF2, so their agreement shows little. RPBE has no dispersion, so it binds large fragments too weakly, to the slab and to each other. A star marks what is adsorbed. Energies are electronic, with no zero-point energy unless they say so. PET-MAD ran with D3 dispersion. The slab is Ru100, with its lowest 50 atoms held, in a cell of 1.59 nm² by 27.5 Å, with a dipole correction. Its k-mesh is 2×2 shifted for structures and 3×3 shifted for energies, which are extrapolated from a Gaussian smearing of 0.2 eV. Each energy had a search for lower electronic states. rev-vdW-DF2's also tested for a magnet, and the other methods have spin only where it found one. In a bond or a structure the slab's atoms are marked (s) and the layer's (l), and z is from the slab's highest atom under the layer alone. Atoms count as bonded within 1.22 times the sum of their covalent radii plus 0.1 Å, and hollows of different stacking aren't told apart. Wavenumbers are with the slab held still, so by the reduced mass the stretch of a bond to one of its atoms is too low, by up to about half where that atom is much the lighter. The layer is held still too, so the stretch of a heavy atom's bond to one of its light atoms can be several times too low. The layer's copies are spectators, and whatever the equation names is added to them. Every structure has that same count, which stay whole on the slab but are arranged anew, and its energy is taken against the layer alone, as its own search arranged it, which needn't be the lowest way. What is added can squeeze the spectators into the rest of a small cell, which can cost more than on a wide face at this coverage. Only a metal atom that is added, bare or in a complex, may bond to spectators, and not if one of its ligands is their like. Any other bond to one counts as another species, and so as another step. Whether such a layer would form, or last at a process's temperature, isn't tested here.", "the_layer_alone_in_rev-vdW-DF2": {"copies_by_their_bonds": {"N to 1 Ru (×2)": 3, "N to 1 Ru; N to 2 Ru": 2}}, "known_errors": ["Against 9 binding energies of H, O and small molecules on Ru, Rh and Ir, derived from measurements, the mean absolute error was 0.33 eV (29% of the mean size) in rev-vdW-DF2, 0.49 (43%) in r²SCAN+rVV10, 0.33 (29%) in optB88-vdW and 0.29 (25%) in RPBE. In rev-vdW-DF2, all of them were too strong. RPBE's error is mostly that of NH₃ and two alkanes, which it binds too weakly or not at all. In rev-vdW-DF2, 7 differences between them of over 0.2 eV (0.61 on average) were 25% off, and 100% had the right sign. So rev-vdW-DF2 missed our pass mark (0.2 eV and 25%, with differences under 50% off and 85% right in sign). Trends between faces are barely tested. No measured case had a halogen, a precursor or a large ligand, or was on Mo or a compound.", "That check is of clean faces. Among spectators only two values were checked, water's binding among O on Ru and CO's barrier to burning among O on Rh (with 0.44 of a layer, against the measured 0.5), and the mean absolute error was 0.18 eV (20% of the mean size) in rev-vdW-DF2, 0.33 (37%) in r²SCAN+rVV10, 0.18 (21%) in optB88-vdW and 0.27 (30%) in RPBE. These are too few for a pass.", "A lower arrangement may exist. A fragment that is no step's reactant has seldom had such a start.", "Of 161 random states and tops on covered faces, a search twice as long from another seed found one lower by over 0.1 eV for 29 (18%), by 1.12 eV at most, and only a higher one for 25. It found one for 1 of the 2 that had none.", "In 14 random cases with no spin in the narrower cells, VASP's r²SCAN+rVV10 gave the saddles' heights over their two ends within 0.008 eV of this program's on average (1.0% of their mean size), and 0.04 eV at worst."], "search": "The learned potential PET-MAD relaxed 56 starts, and then 48 changes to the lowest. The starts brought the free molecule down onto the layer or into a hole in it, or took its poses from the clean face, so a lower form may lie behind a barrier. Another learned potential relaxed the lowest again. DFT relaxed 4 of the proposed structures.", "reaction": "SiH(CH3)3(g) → SiH(CH3)3*", "its_energy_eV": {"covered": {"rev-vdW-DF2": -0.39, "r²SCAN+rVV10": -0.42, "optB88-vdW": -0.56, "RPBE": 0.25, "range": "0.81 eV, 200% of their mean size (0.17 eV without RPBE)", "signs": "differ, but only by RPBE's"}, "clean": {"rev-vdW-DF2": -0.42, "r²SCAN+rVV10": -0.57, "optB88-vdW": -0.51, "RPBE": 0.35}}, "rise_from_the_clean_face_eV": {"rev-vdW-DF2": 0.03, "r²SCAN+rVV10": 0.16, "optB88-vdW": -0.05, "RPBE": -0.11, "range": "0.27 eV, of values near zero (0.21 eV without RPBE)", "signs": "differ"}, "in_rev-vdW-DF2": {"bonded": "it lies clear of the slab", "bonded_on_the_clean_face": "no bond to the slab", "bonds_to_the_slab_Å": "none, and the nearest contact is 4.48 Å", "own_bonds_Å": {"C1–Si5": 1.88, "Si5–H6": 1.5, "Si5–C7": 1.88, "Si5–C11": 1.88}, "bader_charge_e": -0.0, "bader_charges_e": {"C1": -0.7, "Si5": 2.75, "C7": -0.7, "C11": -0.7}, "work_function_eV": {"the_layer_alone": 2.63, "with_it": 2.57}, "wavenumbers_cm-1": "24 36 46 54 75 89 155 166 183 201 205 241 605 606 615 662 691 692 825 827 843 885 889 1235 1236 1245 1401 1403 1405 1413 1414 1422 2135 2934 2937 2938 3005 3007 3008 3010 3011 3012", "to_the_nearest_spectators_Å": ["H9–H(l) 2.45", "H3–H(l) 2.48", "H6–H(l) 2.50"], "structure_Å": "C1 0.00 0.00 6.34; H2 -0.02 0.08 7.44; H3 1.05 -0.03 6.02; H4 -0.45 0.91 5.92; Si5 -0.92 -1.54 5.77; H6 -0.89 -1.60 4.27; C7 -2.71 -1.49 6.35; H8 -2.76 -1.40 7.45; H9 -3.25 -2.40 6.06; H10 -3.24 -0.63 5.92; C11 -0.06 -3.07 6.46; H12 -0.01 -3.03 7.56; H13 0.97 -3.16 6.08; H14 -0.60 -3.99 6.18; H(l) -3.80 -2.74 3.70; H(l) 1.77 1.84 4.55; H(l) 1.24 -2.42 3.27"}, "notes": ["Some of the clean face's values are from a cell of another width."], "doubts": ["Some of these results are doubtful; see the notes after them."], "notes_on_the_results": {"doubts": ["On PET-MAD 32 of 112 starts of SiH(CH3)3* on the clean face broke up, so it may split as it lands. Its state is only the lowest that stayed whole."]}, "run_times": ["a search for a fragment's layers with the learned potential PET-MAD (220 atoms): 5,787 s on 16 vCPUs (AMD EPYC).", "anneals by molecular dynamics, and relaxations with a learned potential, and not DFT (175 atoms): 136 s on one shared H100.", "relaxations with a learned potential, and not DFT, 2 runs (175 to 189 atoms): 3 s each on one shared H100.", "rev-vdW-DF2 relaxation of a slab in our DFT code, 8 runs (175 to 189 atoms): 212 to 941 s each on 16 vCPUs (AMD EPYC, Intel Xeon).", "rev-vdW-DF2 single point on a slab in our DFT code, with a search for lower electronic states, 2 runs (175 atoms): 83 to 777 s each on 16 vCPUs (AMD EPYC).", "a search for a fragment's poses with the learned potential PET-MAD (114 atoms): 899 s on 16 vCPUs (Intel Xeon).", "a search for a fragment's poses among spectators with the learned potential PET-MAD (189 atoms): 1,227 s on 16 vCPUs (AMD EPYC).", "a run of our DFT code that needed more memory, 2 runs (175 to 189 atoms): 310 to 361 s each on 16 vCPUs (AMD EPYC).", "rev-vdW-DF2 single point on a slab in our DFT code, with a search for lower electronic states, 2 runs (175 to 189 atoms): 766 to 1,927 s each on 32 vCPUs (Intel Xeon).", "r²SCAN+rVV10 single point on a slab in our DFT code, with a search for lower electronic states, 2 runs (175 to 189 atoms): 572 to 663 s each on 16 vCPUs (AMD EPYC).", "optB88-vdW single point on a slab in our DFT code, with a search for lower electronic states, 2 runs (175 to 189 atoms): 186 to 197 s each on 16 vCPUs (AMD EPYC).", "RPBE single point on a slab in our DFT code, with a search for lower electronic states, 2 runs (175 to 189 atoms): 194 to 417 s each on 16 vCPUs (Intel Xeon).", "rev-vdW-DF2 force constants of an adsorbate by finite differences in our DFT code, 3 runs (189 atoms): 1,168 to 2,720 s each on 16 vCPUs (AMD EPYC, Intel Xeon)."]}